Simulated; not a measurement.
{"formula": "Ba2PdCu", "space_group": "R3m", "property": "relaxed structure and formation energy", "method": {"name": "r²SCAN+rVV10", "program": "dft", "known_error": "On layered crystals in our tests, it missed measured formation enthalpies by 0.08 eV per atom and volumes by 1.9% on average. Its competing phases and elements may have used one too. Put on one zero, their energies agreed within 0.13 meV per atom in nine of ten, but about one magnetic run in fifty ended in another state."}, "notes": ["A learned potential took the relaxation's first steps, and DFT finished it. No distortion of lower symmetry was looked for, except any that an order of spins or orbitals brings, so the crystal may be unstable against one.", "The hull is built from a list of measured and predicted phases of these elements, in the same method. Most of those were relaxed by a learned potential and then loosely by DFT, which in a few left the potential's cell as it was.", "In our tests the cohesive energies of 22 transition metals missed by 0.4 eV per atom on average, and a compound carries its elements' errors in proportion.", "The states at the Fermi level are averaged over about 0.1 eV.", "A label such as Ba1 counts that element's sites, in the structure's order.", "The formation energy is relative to bcc Ba, fcc Pd (ferromagnetic in r²SCAN+rVV10, unlike the real metal; the moments lower that metal by about 10 meV per Pd atom) and fcc Cu.", "Our list of phases has no other structure of this formula, so none was compared."], "values": {"formation_energy_eV_per_atom": -0.297, "energy_above_hull_meV_per_atom": 14, "cohesive_energy_eV_per_atom": 3.55, "band_gap_eV": 0.0, "states_at_fermi_level_per_eV_per_atom": 0.96, "unenhanced_sommerfeld_coefficient_mJ_per_K2_per_mol_of_atoms": 2.27, "density_g_per_cm3": 5.11, "volume_Å3_per_atom": 36.15, "magnetic_order": "none", "list_of_orders": [{"order": "parallel spins", "energy_meV_per_magnetic_atom": -3.7}, {"order": "no moments", "energy_meV_per_magnetic_atom": 0}], "dimensions_of_bonding": 2, "is_polar": true, "nearest_neighbours_Å": {"Pd–Cu": 2.59, "Ba–Cu": 3.29, "Ba–Pd": 3.29}, "neighbours": {"Ba1": "3 Pd at 3.29 Å and 3 Cu at 3.29 Å", "Ba2": "3 Cu at 3.29 Å and 3 Pd at 3.29 Å", "Pd": "3 Cu at 2.59 Å and 6 Ba at 3.29 Å", "Cu": "3 Pd at 2.59 Å and 6 Ba at 3.29 Å"}, "lowest_mixture_of_other_formulas": [{"formula": "Ba2Pd", "space_group": "R3m", "share_of_atoms": 0.75, "formation_energy_eV_per_atom": -0.415, "structure_is_from": "OQMD"}, {"formula": "Cu", "share_of_atoms": 0.25}], "energy_above_that_mixture_meV_per_atom": 14}, "structure": {"cell": {"a": 4.487, "c": 24.884}, "sites": [["Ba", "3a", 0, 0, 0], ["Ba", "3a", 0, 0, 0.1631], ["Pd", "3a", 0, 0, 0.4146], ["Cu", "3a", 0, 0, 0.7483]], "relaxed_in": "r²SCAN+rVV10", "before_relaxation": {"source": "a calculated one from the Alexandria database", "space_group": "R3m", "cell": {"a": 4.571, "c": 24.984}, "sites": [["Ba", "3a", 0, 0, 0], ["Ba", "3a", 0, 0, 0.1635], ["Pd", "3a", 0, 0, 0.4149], ["Cu", "3a", 0, 0, 0.7485]]}}, "notes_on_the_results": {"notes": ["The strongest bonds, judged by their lengths, form layers, and the shortest contact between those is Ba–Ba at 4.97 Å.", "The relaxed crystal is itself among the listed phases, one from Alexandria.", "This is the lowest state found from two collinear starts. The list's distances and energies, per Pd or Cu atom, are from rougher runs with fewer k-points, on the structure relaxed from parallel spins. With the two compared states relaxed and with the full k-points, none of them keeps its moments."]}, "run_times": {"relaxation_and_ground_state": ["The learned potential PET-MAD, first guess at the structure, which DFT may not use (4 atoms): 17 s on 4 vCPUs (Intel Xeon).", "r²SCAN+rVV10 single point, 4 runs (4 atoms): from 9 s (256 k-points, light settings) to 16 s (256 k-points, spin-polarised, light settings) on 4 vCPUs (AMD EPYC), summing to 53 s.", "r²SCAN+rVV10 relaxation, 3 runs (4 atoms): from 21 s (1,728 k-points, 4 steps) to 87 s (1,728 k-points, spin-polarised, 4 steps) on 16 vCPUs (AMD EPYC), summing to 2.2 min.", "r²SCAN+rVV10 single point with band energies (4 atoms, 392 k-points, bands at 180 k-points): 35 s on 4 vCPUs (AMD EPYC).", "Together these used 42 vCPU-minutes."]}}